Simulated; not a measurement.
{"formula": "C28H30N4O14S2", "space_group": "P-1", "property": "refractive index and optical absorption", "method": {"name": "r²SCAN+rVV10 by independent particles, moved to HSE06's gap, without excitons, local fields, phonons or spin–orbit coupling", "program": "dft", "known_error": "In our tests on three crystals of molecules or rare-gas atoms the refractive index was 6 to 9% too high, partly because their relaxed cells are denser than the measured ones."}, "notes": ["Local fields, which are strong in a molecule or a molecular ion, would lower the index most along its bonds, and can halve the birefringence, though they hardly changed a carbonate's.", "The onsets rest on HSE06's gap, which is too narrow in such crystals, and leave out excitons, which lower a real edge and so take back much of that error, or reverse it. In our two tests, that gap lay 0.3 and 0.4 eV above the measured edge of absorption.", "Coordinates of k are in the reciprocal axes of the conventional cell.", "The remaining notes are on the crystal's structure and ground state.", "In a crystal of molecules, the gap in r²SCAN+rVV10 was typically 35 to 45% narrower than by G₀W₀ in our tests."], "caution": "The crystal's structure or ground state is in some doubt; see the notes after the results.", "values": {"refractive_index_at_long_wavelengths": 1.73, "electronic_permittivity": 3.0, "refractive_index_at_589_nm": 1.77, "refractive_index_at_589_nm_by_polarisation": {"at 46° from a": 1.61, "at 34° from b": 1.78, "at 25° from c": 1.92}, "birefringence_at_long_wavelengths": 0.274, "birefringence_at_589_nm": 0.311, "abbe_number": 24, "onset_of_direct_absorption_at_1_per_μm_eV": 4.27, "onset_above_band_gap_eV": 0.03, "onset_of_direct_absorption_at_10_per_μm_eV": 4.33, "direct_absorption_at_589_nm_per_μm": 0, "efficiency_of_an_ideal_solar_cell_0.5_μm_thick_by_direct_absorption_percent": 0.0}, "structure": {"cell": {"a": 7.889, "b": 8.509, "c": 11.006, "alpha": 91.3, "beta": 100.15, "gamma": 92.06}, "sites": [["C", "2i", -0.0105, 0.2337, 0.023], ["C", "2i", 0.0453, 0.5234, 0.3845], ["C", "2i", 0.0565, 0.3695, 0.5671], ["C", "2i", 0.1099, 0.6861, 0.812], ["C", "2i", 0.0893, 0.5452, 0.2584], ["C", "2i", 0.0867, 0.3628, 0.0724], ["C", "2i", 0.1015, 0.3929, 0.4524], ["C", "2i", 0.2528, 0.0173, 0.2636], ["C", "2i", 0.2607, 0.956, 0.3814], ["C", "2i", 0.3609, 0.9653, 0.187], ["C", "2i", 0.3807, 0.8402, 0.4212], ["C", "2i", 0.3893, 0.7798, 0.5461], ["C", "2i", 0.4787, 0.8494, 0.2258], ["C", "2i", 0.4892, 0.7878, 0.342], ["H", "2i", 0.0005, 0.1591, 0.9447], ["H", "2i", 0.0326, 0.6512, 0.2179], ["H", "2i", 0.1008, 0.2679, 0.6195], ["H", "2i", 0.1778, 0.9531, 0.5309], ["H", "2i", 0.1837, 0.6841, 0.7383], ["H", "2i", 0.2137, 0.8903, 0.9074], ["H", "2i", 0.1609, 0.1066, 0.235], ["H", "2i", 0.1805, 0.3085, 0.4161], ["H", "2i", 0.1955, 0.4227, 0.0447], ["H", "2i", 0.2282, 0.5522, 0.2604], ["H", "2i", 0.357, 1.0158, 0.097], ["H", "2i", 0.4507, 0.5054, 0.8145], ["H", "2i", 0.4197, 0.3013, 0.6269], ["H", "2i", 0.5068, 0.6463, 0.669], ["H", "2i", 0.527, 0.6691, 0.8681], ["O", "2i", 0.1545, 0.011, 0.4522], ["O", "2i", 0.2456, 0.085, 0.8665], ["O", "2i", 0.2931, 0.8268, 0.6158], ["O", "2i", 0.312, 0.3584, 0.8341], ["O", "2i", 0.5051, 0.6752, 0.5787], ["O", "2i", 0.5086, 0.7816, 0.0016], ["O", "2i", 0.5308, 0.5922, 0.8012], ["N", "2i", 0.0228, 0.4103, 0.1754], ["N", "2i", 0.1313, 0.7931, 0.9035], ["S", "2i", 0.3828, 0.2078, 0.8759]], "relaxed_in": "r²SCAN+rVV10", "starting_structure": "a measured one from the Crystallography Open Database"}, "ground_state": {"method": "r²SCAN+rVV10", "program": "dft", "energy_above_hull_meV_per_atom": 189, "magnetic_order": "none"}, "notes_on_the_results": {"notes": ["Every transition is moved up by 0.82 eV, which makes the least direct gap 4.27 eV, as in HSE06. The band gap in HSE06 is 4.23 eV, and without phonons nothing is absorbed between the two.", "The transition across r²SCAN+rVV10's least direct gap, at a point near k = (−0.17, 0.41, 0.49), is weak: its Kane energy 2|p|²/m is 0.06 eV, as a mean over polarisations. The first transition at that point whose mean Kane energy is 1 eV or more lies 1.09 eV higher. But absorption is strong just above that gap, so the transition across the least direct gap doesn't describe the edge.", "Some polarisation reaches 1 per μm at 4.27 eV, and each has done so by 4.79 eV. But they don't all reach it at once until 5.18 eV.", "Up to 11 eV, the mean ε₂, smoothed by 0.1 eV, has 5 peaks, of which the lowest in energy and the most prominent are 2.0 at 4.4 eV, 4.3 at 5.5 eV, 2.8 at 6.4 eV and 1.4 at 8.9 eV.", "The remaining notes are on the crystal's structure and ground state.", "The crystal's relaxation moved far from the starting structure.", "Its volume ends 7% smaller than in the measured structure from which it began. The calculation leaves out thermal and zero-point expansion."]}, "run_times": {"this_property": ["HSE06 single point with band energies (78 atoms, 12 k-points, bands at 7 k-points): 45 s on 32 vCPUs (Intel Xeon).", "r²SCAN+rVV10 single point with independent-particle optics (78 atoms, 24 k-points, 12-point k-mesh for the optics, 310 bands, k·p interpolation between the k-points): 57 s on 16 vCPUs (Intel Xeon).", "r²SCAN+rVV10 single point with independent-particle optics (78 atoms, 24 k-points, 1 k-point for the optics, 107 empty bands): 75 s on 16 vCPUs (Intel Xeon).", "Together these used 59 vCPU-minutes."]}}